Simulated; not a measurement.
{"formula": "Sr2HfVO6", "space_group": "C2/m", "property": "a calculation that gave no result", "of": {"calculation": "magnetocrystalline anisotropy", "settings": {"functional": "r2SCAN", "self-consistent": false}}, "method": {"name": "magnetocrystalline anisotropy, for the crystal as relaxed in r²SCAN+U (U = 1 eV on V)", "program": "dft"}, "notes": ["The remaining notes are on the crystal's structure and ground state.", "r²SCAN+U can choose the wrong magnetic order, or give one to a crystal that really has none.", "A U can give moments to a compound with one d electron that really has none, as it does the metal SrVO₃, and VO₂, whose ions really pair."], "structure": {"cell": {"a": 7.81, "b": 8.077, "c": 5.576, "beta": 134.39}, "sites": [["Sr", "4g", 0, 0.2492, 0], ["Hf", "2c", 0, 0, 0.5], ["V", "2d", 0, 0.5, 0.5], ["O", "4h", 0, 0.2549, 0.5], ["O", "4i", 0.2183, 0, 0.0109], ["O", "4i", 0.3004, 0, 0.5739]], "relaxed_in": "r²SCAN+U (U = 1 eV on V)", "starting_structure": "a calculated one from the Alexandria database"}, "ground_state": {"method": "r²SCAN+U", "program": "dft", "energy_above_hull_meV_per_atom": 22, "magnetic_order": "antiferromagnetic"}, "notes_on_the_results": {"notes": ["The anisotropy is not settled, since second variation couldn't be solved, and self-consistent runs alone aren't made for an order of so low a symmetry. The finest k-mesh has 60 points, with a smearing of 0.05 eV.", "The remaining notes are on the crystal's structure and ground state.", "The crystal's relaxation began in space group P-1 with 10 atoms in the primitive cell, and ended within 0.03 Å of the higher symmetry of space group C2/m."]}, "run_times": {"this_calculation": ["r²SCAN single point with force-theorem magnetic anisotropy, stopped by an error (20 atoms, 60 k-points, spin-polarised): 59 s on 16 vCPUs (AMD EPYC).", "r²SCAN single point (20 atoms, 60 k-points, spin-polarised): 36 s on 16 vCPUs (AMD EPYC).", "pymatgen, Ewald sums of magnetic dipoles: 1 s on 4 vCPUs (AMD EPYC).", "Together these used 25 vCPU-minutes."]}}